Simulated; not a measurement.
{"formula": "Ba8AsP3Cl4", "space_group": "R-3m", "property": "effective masses", "method": {"name": "r²SCAN+rVV10 without spin–orbit coupling or phonons, as the bare bands' conductivity masses, averaged over each edge's carriers at 300 K", "program": "The DFT code and BoltzTraP2 26.3.1", "known_error": "We have no test on bands as narrow as its holes', whose masses depend strongly on the functional, and whose real carriers often hop as small polarons, while in our tests the electrons' masses of 12 semiconductors were 8% off HSE06's."}, "notes": ["A carrier's mass is the harmonic mean over directions.", "The distance to the next band is the least at one k-point, among the states within 0.1 eV of the edge.", "Spin–orbit coupling splits a degenerate valence top, and can make the holes' density-of-states mass lighter.", "The calculated cell is nearly 4 copies of a smaller one. That folds the bands, so the next band can be the same one, brought from another wavevector.", "The remaining notes are on the crystal's structure and ground state.", "The gap in r²SCAN+rVV10 is typically 20 to 30% too narrow, by our tests."], "values": {"electron_mass_mₑ": 0.48, "electron_masses_by_direction_mₑ": {"in the ab plane": 0.49, "along c": 0.46}, "electron_density_of_states_mass_mₑ": 1.1, "effective_density_of_conduction_states_at_300_K_per_cm3": 3e+19, "distance_to_the_next_conduction_band_eV": 0.0, "hole_mass_mₑ": 4.1, "hole_masses_by_direction_mₑ": {"in the ab plane": 3.1, "along c": 11}, "hole_density_of_states_mass_mₑ": 8.0, "effective_density_of_valence_states_at_300_K_per_cm3": 5.7e+20, "distance_to_the_next_valence_band_eV": 0.0}, "structure": {"cell": {"a": 9.329, "c": 22.331}, "sites": [["Ba", "6c", 0, 0, 0.2578], ["Ba", "18h", 0.1651, 0.8349, 0.5907], ["As", "3a", 0, 0, 0], ["P", "9e", 0.5, 0, 0], ["Cl", "3b", 0, 0, 0.5], ["Cl", "9d", 0.5, 0, 0.5]], "relaxed_in": "r²SCAN+rVV10", "starting_structure": "a calculated one from the Alexandria database"}, "ground_state": {"method": "r²SCAN+rVV10", "program": "dft", "energy_above_hull_meV_per_atom": 1, "magnetic_order": "none"}, "notes_on_the_results": {"notes": ["Three bands meet at the conduction bottom, to within 5 meV.", "Two bands meet at the valence top, to within 5 meV."]}, "run_times": {"this_property": ["r²SCAN+rVV10 single point with band energies, 6 runs (16 atoms, 16 k-points): from 5 s (bands at 16 k-points) to 77 s (bands at 320 k-points) on 16 vCPUs, summing to 4.0 min.", "BoltzTraP2, band interpolation and Boltzmann transport (16 atoms, 13 bands, 527 irreducible k-points): 9 s on 4 vCPUs (AMD EPYC).", "Together these used 65 vCPU-minutes."]}}